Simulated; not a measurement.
{"about": "The threshold displacement energy is the least kinetic energy that one atom of a crystal has to be given for a defect to be left behind. It decides which ions and electrons damage the crystal in plasma etching, ion implantation and electron microscopy, and it depends strongly on the direction of the kick.", "case": "In, bonded to 4 P, in InP (zinc blende structure), kicked in one direction (about 3° off [1 1 1], 3° from pointing at a bonded neighbour)", "series": ["Displacing In, bonded to 4 P, in InP (zinc blende structure), as the kick's direction (indexed in cubic axes) changes", "Displacing an atom A, bonded to 4 X, in crystals AX of the zinc blende structure, with the kick's direction fixed (about 3° off [1 1 1], 3° from pointing at a bonded neighbour), as the crystal changes"], "method": "Born–Oppenheimer molecular dynamics in r²SCAN, in VASP (plane waves to 300 eV, the PAW files In_d_GW, P, one mean-value k-point, no spin, and Gaussian smearing of 0.1 eV), in a cell of 144 atoms at the lattice constants of r²SCAN. One atom of the relaxed crystal is given the kick, and our own velocity Verlet integrator moves the atoms on VASP's forces. Friction on the half of the atoms that lie farthest from the kick stands in for the rest of the crystal. A trajectory ends once every atom is back on a site of its own element, though not necessarily its first one, or once the damage has stopped changing. What is left is then relaxed, and counts as damage if an atom is still out of place and the cell lies over 0.5 eV above the perfect one. The kick is raised in strides of 20%, or more while no atom gets far, and the first stride that leaves damage is halved. Where an atom first went over 1.8 bonds and came back, at under two thirds of the threshold, the kicks 9.5% on either side are tried too.", "limits": "The nuclei are classical and start at rest, with no thermal or zero-point motion, which would blur the threshold. The electrons stay in their lowest state without spin, so excited states and doping play no part. The cell as a whole is neutral, though a vacancy and an interstitial in it can take opposite charges. Damage counts as lasting if it's still there at the end, however small the barrier to its healing, so much of it may not survive at room temperature. A stronger kick doesn't always leave more damage, and a narrow window of damage can be missed between the kicks that were tried, or below them.", "tests_of_the_method": "The cell's size, the friction and the rules for ending a trajectory were tested without DFT, on 180 thresholds in eight classical models of Si, diamond, SiC, GaN, CdTe, quartz and MgO, against longer runs in cells of about 4,000 atoms with no friction, and with the damage relaxed in both. Of the thresholds for any damage, 60% were the same and 86% within 20%, but 8% differed by over a factor of 1.5, and those for a vacancy and an interstitial did about as well. In the same models a search in steps of 9.5% found a lower window of damage in a tenth of the cases, a median 30% lower. The PAW files' errors at short range are from two free atoms' energy in r²SCAN, in VASP at 400 eV, less that with all electrons, in PySCF. Of 24 relaxed vacancy–interstitial pairs that were drawn at random (in Al2O3, AlN, GaAs, Ge, MgO, Si3N4, SiC, SiGe, SiO2), and run for 0.5 ps at about 250 K, 24 lasted. ", "lab_check": "In tetrahedral semiconductors this method passed its check against measurements. It sets r²SCAN's least threshold for a vacancy and an interstitial, over 10 to 16 directions, against one study's least threshold for each atom, as measured by irradiation with electrons: Si in Si, 10.4 against 12.9 eV (−19%, Loferski and Rappaport, Phys. Rev. 111, 432 (1958)); Ge in Ge, 9.52 against 14.5 eV (−34%, Loferski and Rappaport, Phys. Rev. 111, 432 (1958)); C in diamond, 31.1 against 35 eV (−11%, Phys. Rev. B 14, 3690 (1976)); C in SiC (3C), 18 against 21 eV (−14%, Limoge, C. R. Physique 9, 370 (2008)); As in GaAs, 10.4 against 10 eV (+4%, Barry et al., IEEE Trans. Nucl. Sci. 37, 1726 (1990)); P in InP, 10.4 against 8 eV (+30%, Massarani and Bourgoin, Phys. Rev. B 34, 2470 (1986)); Ga in GaN, 23.7 against 19 eV (+25%, IEEE Trans. Nucl. Sci. (2002)). The median error is 19%, against a pass mark of 25%. Of the 13 pairs whose measured values differ by a factor of 1.5 or more, 11 are in the right order, against a mark of 80%, and the error in their log ratios is 32% of those ratios' size, against a mark of 50%. Our rule for an empty site was changed after InP's first results had been seen. That is 7 of the 14 atoms that were planned, and the rest were left out for their cost and their little use in chips. Indium in InP wasn't among them, as its two measurements disagree (3 to 4 eV, and 6.7), but our 10.4 eV is at least 55% over both, and with 6.7 the pairs' order would just miss its mark. Our damage may be among any element and has to last only a picosecond or less, whereas a measurement is put down to one element, and sees only defects that last far longer.", "crystal_in_r²SCAN": {"name": "InP (zinc blende structure)", "axes_in_which_directions_are_indexed_Å": {"a": [5.902, 0.0, 0.0], "b": [0.0, 5.902, 0.0], "c": [0.0, 0.0, 5.902]}, "volume_per_atom_Å³": 25.7, "masses_Da": {"In": 114.82, "P": 30.97}, "shortest_distance_between_the_supercell's_images_Å": 17.2, "the_struck_atom's_bonds_Å": {"P": [2.56, 2.56, 2.56, 2.56]}, "the_struck_atom's_Bader_charge": 0.93, "mean_Bader_charges": {"In": 0.93, "P": -0.93}}, "direction": {"name": "about 3° off [1 1 1], 3° from pointing at a bonded neighbour", "unit_vector": [0.612, 0.579, 0.538], "atoms_near_its_line": [{"element": "P", "ahead_Å": 2.55, "aside_Å": 0.13}, {"element": "In", "ahead_Å": 3.4, "aside_Å": 2.43}, {"element": "In", "ahead_Å": 3.52, "aside_Å": 2.25}]}, "threshold_displacement_energy_in_r²SCAN": {"for_any_lasting_damage": {"eV": 11.4, "between_eV": [10.9, 11.9]}, "for_a_vacancy_and_an_interstitial": {"eV": 11.4, "between_eV": [10.9, 11.9]}, "about": "Each is the middle of the two kicks that it lies between. The second needs an empty site: one that is left over when as many sites as possible are each given an atom of their own, within 0.8 of their shortest bond, or 0.65 for an atom of another element that has a nearer site. The second is usually sought up to three times the first, or 153 eV. The first also counts switched bonds and swapped atoms, if they cost over 0.5 eV. Either counts damage among any of the crystal's elements, and not only the struck one."}, "kicks_tried_in_r²SCAN": [{"kick_eV": 6.91, "outcome": "no damage: the crystal healed", "farthest_move_of_the_struck_atom_Å": 1.61, "most_kinetic_energy_of_another_atom_eV": 3.1, "fs": 216, "steps": 54, "drift_in_energy_as_percent_of_the_kick": 2.9}, {"kick_eV": 8.29, "outcome": "no damage: the crystal healed", "farthest_move_of_the_struck_atom_Å": 1.83, "most_kinetic_energy_of_another_atom_eV": 3.9, "fs": 224, "steps": 59, "drift_in_energy_as_percent_of_the_kick": 2.4}, {"kick_eV": 9.95, "outcome": "no damage: the crystal healed", "farthest_move_of_the_struck_atom_Å": 2.19, "most_kinetic_energy_of_another_atom_eV": 4.8, "fs": 368, "steps": 86, "drift_in_energy_as_percent_of_the_kick": 3.0}, {"kick_eV": 10.9, "outcome": "no damage: the crystal healed", "farthest_move_of_the_struck_atom_Å": 3.1, "most_kinetic_energy_of_another_atom_eV": 5.3, "fs": 968, "steps": 210, "drift_in_energy_as_percent_of_the_kick": -2.4}, {"kick_eV": 11.9, "outcome": "damage (empty sites: 1 In; atoms between sites or sharing one: 1 In and 2 P)", "farthest_move_of_the_struck_atom_Å": 4.45, "most_kinetic_energy_of_another_atom_eV": 5.9, "stored_energy_eV": 7.53, "fs": 1002, "steps": 210, "drift_in_energy_as_percent_of_the_kick": 0.4}], "course_of_the_weakest_damaging_kick_in_r²SCAN": {"kick_eV": 11.9, "columns": ["fs", "the struck atom's distance from its site, Å", "its kinetic energy, eV", "the cell's potential energy, eV"], "rows": [[7.73, 0.34, 11.17, 0.71], [10.33, 0.45, 10.46, 1.34], [15.84, 0.67, 8.11, 2.99], [22.27, 0.89, 5.03, 3.59], [32.81, 1.14, 2.55, 3.11], [50.43, 1.46, 1.59, 5.53], [73.28, 1.8, 1.07, 8.69], [114.93, 2.27, 0.58, 8.84], [167.11, 2.7, 0.35, 9.66], [250.59, 3.27, 0.27, 9.91], [375.81, 3.79, 0.22, 9.65], [558.42, 3.73, 0.01, 9.65], [834.96, 4.21, 0.02, 8.79]], "highest_potential_energy": {"eV": 10.28, "as_percent_of_the_kick": 86, "fs": 208.8, "the_struck_atom's_distance_from_its_site_Å": 2.99}, "most_kinetic_energy_of_another_atom": {"element": "P", "eV": 5.88, "fs": 34.7}, "closest_approaches_Å": {"In–In": 2.68, "In–P": 1.96, "P–P": 1.98}, "error_of_the_PAW_files_for_two_free_atoms_that_close_as_percent_of_the_kick": {"In–P": -0.4, "P–P": -0.2}}, "what_it_leaves_in_r²SCAN": {"kick_eV": 11.9, "the_struck_atom_ends": "between sites, 4.2 Å from its start", "empty_sites": [{"element": "In", "from_the_struck_atom's_site_Å": 0.0}], "atoms_out_of_place": 3, "those_atoms": [{"atom": "the struck In (number 0)", "moved_Å": 4.17, "nearest_site": "P", "from_that_site_Å": 1.62, "from_the_nearest_empty_site_or_its_periodic_image_Å": 4.17, "neighbours_Å": [["P", 2.51], ["In", 2.91], ["In", 2.93], ["P", 3.03], ["P", 3.1]]}, {"atom": "another P (number 59)", "moved_Å": 3.85, "nearest_site": "P", "from_that_site_Å": 0.94, "from_the_nearest_empty_site_or_its_periodic_image_Å": 6.29, "shares_that_site_with_number": 119, "neighbours_Å": [["P", 2.14], ["In", 2.51], ["In", 2.51], ["In", 2.57]]}, {"atom": "another P (number 119)", "moved_Å": 1.33, "nearest_site": "P", "from_that_site_Å": 1.33, "from_the_nearest_empty_site_or_its_periodic_image_Å": 6.53, "shares_that_site_with_number": 59, "neighbours_Å": [["P", 2.14], ["In", 2.46], ["In", 2.47]]}], "atoms_that_took_a_like_atom's_site": 0, "stored_energy_eV": 7.53, "stored_as_percent_of_the_kick": 63}, "energies_by_method": {"about": "Single points in VASP, without spin, on the r²SCAN structures from the kick of 11.9 eV, each less the perfect cell's energy in the same method. They show how far the methods agree on the energies behind the threshold, and aren't thresholds themselves.", "potential_energy_of_its_highest_frame": {"r²SCAN": {"eV": 10.28}, "PBEsol": {"eV": 8.95, "percent_over_r²SCAN": -13.0}, "RPBE": {"eV": 9.11, "percent_over_r²SCAN": -11.4}, "HSE06": {"eV": 10.6, "percent_over_r²SCAN": 3.1}, "with_other_settings": {"r²SCAN on four k-points": {"eV": 10.26, "percent_over_r²SCAN": -0.2}}, "the_methods_agree_on_its_sign": true}, "energy_stored_in_the_relaxed_damage": {"r²SCAN": {"eV": 7.54}, "PBEsol": {"eV": 6.54, "percent_over_r²SCAN": -13.1}, "RPBE": {"eV": 6.99, "percent_over_r²SCAN": -7.2}, "HSE06": {"eV": 7.59, "percent_over_r²SCAN": 0.7}, "with_other_settings": {"r²SCAN on four k-points": {"eV": 7.49, "percent_over_r²SCAN": -0.6}}, "the_methods_agree_on_its_sign": true}, "spin": "In r²SCAN, a start from parallel moments on the atoms around the damage finds no lower state with spin."}, "projectiles_from_r²SCAN's_threshold_for_any_damage": {"about": "The least energy with which each could hand a free atom of this element 11.4 eV, in one head-on collision. These aren't a real ion's thresholds: it loses energy on its way in and pushes on several atoms at once, but in a compound can hand on more by way of another element's atom.", "ions_eV": {"H": 330.0, "He": 87.6, "B": 36.2, "F": 23.4, "Ar": 14.9, "As": 11.9, "Xe": 11.5}, "electron_keV": 422.0}, "structures": {"about": "Lengths are in Å, positions are Cartesian, and atoms are counted from 0.", "primitive_cell": {"symbols": ["In", "P"], "cell": [[0.0, 2.951, 2.951], [2.951, 0.0, 2.951], [2.951, 2.951, 0.0]], "positions": [[5.9021, 2.951, 2.951], [1.4755, 1.4755, 1.4755]]}, "struck_atom_of_the_primitive_cell": 0, "supercell_in_primitive_vectors": [[-5, 2, 2], [-2, 5, -1], [2, 1, -5]], "struck_atom_of_the_supercell": {"number": 0, "starts_at": [20.657, -8.853, 0.0]}, "supercell_after_the_kick_of_11.9_eV": {"symbols": ["In", "P", "In", "P", "In", "P", "In", "P", "In", "P", "In", "P", "In", "P", "In", "P", "In", "P", "In", "P", "In", "P", "In", "P", "In", "P", "In", "P", "In", "P", "In", "P", "In", "P", "In", "P", "In", "P", "In", "P", "In", "P", "In", "P", "In", "P", "In", "P", "In", "P", "In", "P", "In", "P", "In", "P", "In", "P", "In", "P", "In", "P", "In", "P", "In", "P", "In", "P", "In", "P", "In", "P", "In", "P", "In", "P", "In", "P", "In", "P", "In", "P", "In", "P", "In", "P", "In", "P", "In", "P", "In", "P", "In", "P", "In", "P", "In", "P", "In", "P", "In", "P", "In", "P", "In", "P", "In", "P", "In", "P", "In", "P", "In", "P", "In", "P", "In", "P", "In", "P", "In", "P", "In", "P", "In", "P", "In", "P", "In", "P", "In", "P", "In", "P", "In", "P", "In", "P", "In", "P", "In", "P", "In", "P"], "cell": [[11.8041, -8.8531, -8.8531], [11.8041, -8.8531, 8.8531], [-11.8041, -8.8531, 8.8531]], "positions": [[23.16, -6.5, 2.37], [16.27, -10.32, -1.46], [20.54, -11.75, 2.79], [16.3, -13.24, 1.48], [20.66, -14.76, 5.88], [16.19, -16.17, 4.37], [23.59, -11.84, 5.92], [19.23, -13.27, 4.39], [20.66, -17.68, 8.87], [16.21, -19.19, 7.38], [14.71, -5.92, -3.0], [10.32, -7.38, -4.44], [14.76, -8.87, -0.01], [10.32, -10.32, -1.45], [17.64, -6.04, -0.24], [13.26, -7.39, -1.49], [14.75, -11.83, 2.94], [10.32, -13.28, 1.5], [17.71, -9.01, 2.79], [13.27, -10.33, 1.47], [14.76, -14.71, 5.84], [10.32, -16.26, 4.45], [17.75, -11.79, 5.82], [13.24, -13.26, 4.41], [20.7, -8.84, 5.92], [16.22, -10.34, 4.4], [14.77, -17.7, 8.86], [10.16, -18.98, 7.57], [17.74, -14.73, 8.84], [13.33, -16.32, 7.26], [20.65, -11.8, 8.85], [16.3, -13.29, 7.3], [14.77, -20.72, 11.82], [10.32, -22.11, 10.29], [11.81, -5.92, 0.0], [7.38, -7.37, -1.48], [8.84, -11.81, 2.97], [4.41, -13.32, 1.49], [11.81, -8.85, 2.94], [7.38, -10.33, 1.48], [14.78, -5.92, 2.91], [10.32, -7.36, 1.49], [8.73, -14.91, 5.96], [4.47, -16.23, 4.46], [11.77, -11.78, 5.88], [7.41, -13.31, 4.43], [14.74, -8.86, 5.86], [10.31, -10.3, 4.42], [17.62, -5.93, 5.97], [13.28, -7.37, 4.4], [11.99, -14.64, 8.48], [7.54, -16.41, 7.57], [14.88, -11.75, 8.71], [10.25, -13.28, 7.32], [17.72, -8.86, 8.85], [13.27, -10.32, 7.35], [12.04, -18.1, 11.97], [7.58, -18.97, 10.13], [14.87, -14.76, 11.78], [11.17, -13.61, 13.03], [5.93, -8.85, 2.96], [1.52, -10.44, 1.38], [8.86, -5.87, 2.98], [4.47, -7.39, 1.45], [11.81, -2.98, 2.96], [7.38, -4.41, 1.49], [5.93, -11.85, 5.91], [1.42, -13.29, 4.4], [8.84, -8.84, 5.91], [4.47, -10.38, 4.4], [11.81, -5.89, 5.87], [7.37, -7.36, 4.43], [8.88, -11.81, 8.91], [4.35, -13.28, 7.3], [11.79, -8.83, 8.82], [7.4, -10.35, 7.39], [14.71, -5.9, 8.86], [10.33, -7.36, 7.35], [7.95, -14.42, 12.08], [4.43, -16.25, 10.3], [12.12, -11.66, 11.66], [7.1, -13.22, 10.09], [14.81, -8.79, 11.8], [10.38, -10.32, 10.33], [12.02, -14.91, 15.0], [7.22, -16.39, 13.34], [5.93, -2.92, 2.98], [1.62, -4.45, 1.32], [8.85, -0.02, 2.98], [4.44, -1.47, 1.48], [3.07, -8.95, 5.94], [-1.54, -10.39, 4.42], [5.93, -5.87, 5.92], [1.58, -7.45, 4.42], [8.93, -2.84, 6.01], [4.44, -4.41, 4.43], [2.93, -11.83, 8.83], [-1.49, -13.3, 7.39], [5.92, -8.85, 8.84], [1.45, -10.32, 7.36], [8.85, -5.88, 8.83], [4.45, -7.36, 7.38], [11.68, -2.92, 8.7], [7.38, -4.39, 7.38], [5.81, -11.71, 11.77], [1.48, -13.29, 10.32], [8.84, -8.89, 11.83], [4.35, -10.28, 10.28], [11.75, -5.9, 11.76], [7.41, -7.4, 10.32], [8.57, -11.63, 14.96], [4.44, -13.29, 13.26], [11.78, -8.85, 14.75], [7.2, -10.2, 13.3], [8.83, -14.75, 17.76], [4.37, -16.27, 16.26], [5.92, 2.94, 2.97], [1.46, 1.47, 1.48], [3.0, -2.93, 5.94], [-2.46, -3.67, 3.94], [6.0, 0.06, 6.0], [1.57, -1.4, 4.46], [0.0, -8.88, 8.9], [-4.41, -10.32, 7.35], [3.03, -5.89, 8.93], [-1.49, -7.39, 7.44], [6.02, -2.84, 8.92], [1.57, -4.4, 7.47], [2.91, -8.84, 11.8], [-1.48, -10.35, 10.35], [5.94, -5.89, 11.79], [1.46, -7.35, 10.33], [2.94, -11.82, 14.74], [-1.5, -13.24, 13.31], [5.78, -8.75, 14.78], [1.47, -10.34, 13.27], [5.84, -11.79, 17.77], [1.47, -13.28, 16.22], [-0.01, -2.96, 8.88], [-4.52, -4.46, 7.47], [-0.04, -5.93, 11.83], [-4.43, -7.4, 10.35], [-0.11, -9.01, 14.78], [-4.42, -10.33, 13.32]]}}, "run_times": ["r²SCAN relaxation of the crystal's own cell in VASP (2 atoms): 157 s on 16 vCPUs (AMD EPYC).", "r²SCAN relaxation in VASP (144 atoms): 1,391 s on 32 vCPUs (AMD EPYC).", "a leg of a r²SCAN trajectory in VASP, 13 runs (144 atoms): 1,514 to 7,413 s each on 32 vCPUs (AMD EPYC, Intel Xeon).", "r²SCAN relaxation after a trajectory, in VASP (144 atoms): 4,337 s on 32 vCPUs (AMD EPYC).", "single points in VASP (r²SCAN, PBEsol, RPBE), 3 runs (144 atoms): 952 to 1,194 s each on 32 vCPUs (AMD EPYC, Intel Xeon).", "single point in VASP (r²SCAN), 4 runs (144 atoms): 1,156 to 3,024 s each on 32 vCPUs (AMD EPYC).", "single points in VASP (r²SCAN, HSE06), 3 runs (144 atoms): 11,129 to 17,932 s each on 32 vCPUs (AMD EPYC).", "r²SCAN single point in VASP, with Bader's charges by critic2 (144 atoms): 715 s on 32 vCPUs (AMD EPYC)."]}